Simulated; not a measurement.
{"formula": "YMnIr", "space_group": "Imma", "property": "electric field gradients and quadrupole couplings", "method": {"name": "r²SCAN", "program": "dft", "known_error": "These runs use the DFT code's usual PAW data, as the ground state did."}, "notes": ["The gradients are for atoms at rest. Vzz is the tensor's principal value of largest size. A coupling is the size of eQVzz/h, for the isotope's tabulated quadrupole moment Q (Stone, IAEA, INDC(NDS)-0833, 2021).", "Spin–orbit coupling is left out, which can move the gradients at and beside Ir. In our tests it moved some heavy elements' by next to nothing, and Bi's in Bi₂Se₃ by over half.", "The gradients are those of the magnetic state, whose order, uneven filling of the orbitals or slight distortion can give a site a gradient or an asymmetry that the structure's symmetry forbids. Where it makes a site's atoms differ, the largest is given. An NQR line leaves out the hyperfine field of that order, which would split it.", "The remaining notes are on the crystal's structure and ground state.", "r²SCAN can give a metal moments that are too large, or that the real one lacks, and can choose the wrong order.", "r²SCAN's large moments on Mn made several metals' volumes over 5% too large in our tests."], "caution": "Some of these results are doubtful; see the notes after them.", "values": {"sites": {"Y": {"Vzz_1e21_V_per_m2": -1.17, "asymmetry": 0.26}, "Mn": {"Vzz_1e21_V_per_m2": -5.61, "asymmetry": 0.81, "isotope": "55Mn", "quadrupole_coupling_size_MHz": 44.7, "highest_NQR_line_MHz": 12.2}, "Ir": {"Vzz_1e21_V_per_m2": -23.2, "asymmetry": 0.19, "Vzz_axis": "towards a neighbouring Ir", "isotope": "191Ir", "quadrupole_coupling_size_MHz": 458, "highest_NQR_line_MHz": 230}}}, "structure": {"cell": {"a": 5.133, "b": 5.625, "c": 7.461}, "sites": [["Y", "4e", 0, 0.25, 0.6268], ["Mn", "4c", 0.25, 0.25, 0.25], ["Ir", "4a", 0, 0, 0]], "relaxed_in": "r²SCAN", "starting_structure": "a calculated one, made by putting other elements into a structure from the Materials Project or the Crystallography Open Database and relaxing it with the learned potential PET-OMat"}, "ground_state": {"method": "r²SCAN", "program": "dft", "energy_above_hull_meV_per_atom": 0, "magnetic_order": "antiferromagnetic"}, "notes_on_the_results": {"notes": ["By Löwdin's projections in the DFT code, Ir's d orbitals hold 8.12 electrons, and dxy + dx²−y² − (dxz + dyz)/2 − dz² is +0.11, with z along the axis of Vzz. These counts move charge from anions to cations, so they compare only between sites with like neighbours, and to about 0.03 electron. A positive imbalance makes Vzz more positive, but uneven p orbitals, which aren't counted, often outweigh it.", "The gradient at Ir is less sure than the known error says.", "At Y and Mn, a coarser mesh of k-points may change the gradient by up to a quarter, or by 0.04 × 10²¹ V/m² where it is small.", "Where the asymmetry is near 1, Vzz's sign and axis say little."]}, "run_times": {"this_property": ["r²SCAN single point with electric field gradients (6 atoms, 3,888 k-points, spin-polarised): 59 s on 16 vCPUs (Intel Xeon).", "r²SCAN single point with electric field gradients on a coarser k-mesh as a check (6 atoms, 1,728 k-points, spin-polarised): 1.8 min on 4 vCPUs (Intel Xeon).", "r²SCAN single point (6 atoms, 800 k-points, spin-polarised): 31 s on 16 vCPUs (AMD EPYC).", "Together these used 31 vCPU-minutes."]}}